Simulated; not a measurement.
{"formula": "BaNiF4", "space_group": "Cmc2_1", "property": "relaxed structure and ground state", "method": {"name": "r²SCAN+D4", "program": "dft", "in_general": "The crystal is relaxed with density functional theory in a plane-wave PAW code, using r²SCAN+D4, with spin. That is r²SCAN, a meta-GGA functional, with the D4 correction for dispersion forces. DFT starts from a learned potential's guess (PET-MAD or PET-OMat) where that lies near the starting structure, and from the starting structure too where the guess goes far. A few collinear magnetic orders are tried wherever a moment survives, and the relaxation keeps the starting symmetry unless such an order lowers it. All this is at 0 K, for perfectly ordered crystals, without zero-point energy, spin–orbit coupling or a Hubbard U. D4 adds an attraction between pairs of atoms, whose strength goes by their elements, their numbers of neighbours and their estimated charges, and a term for triples. For many elements the pairs' strength can change abruptly with the number of neighbours, which put steps of up to 40 meV per atom in the energies of their measured crystals as we scaled the cells. Such steps turned up with Be, Na, Mg, K, Ca, Cr, Mn, Fe, Co, Ni, Rb, Sr, Tc, Ru, Pd, In, Sn, Cs, Ba, Eu, Re, Os, Tl and Pb, though seldom with some of them. Smaller ones, of up to about 7 meV per atom, also turned up with some of the other elements, most often Mo and W."}, "notes": ["The dispersion term of r²SCAN+D4 can change abruptly with an atom's number of neighbours. As we scaled measured crystals' cells, this put steps of up to 12 meV per atom in the energies of some with Ni, and of up to 10 meV per atom in the energies of some with Ba. We didn't check this crystal or its elements' references for such a step. One could make its cell and energy wrong."], "values": {"volume_Å3_per_atom": 14.35, "density_g_per_cm3": 5.24, "formation_energy_eV_per_atom": -3.259, "band_gap_eV": 3.23, "least_direct_gap_eV": 3.23, "magnetic_order": "antiferromagnetic", "net_spin_moment_μB_per_formula_unit": 0.0, "largest_atomic_spin_moment_μB": 1.68}, "structure": {"cell": {"a": 4.158, "b": 14.358, "c": 5.77}, "sites": [["Ba", "4a", 0, 0.1439, 0], ["Ni", "4a", 0, 0.4107, 0.0349], ["F", "4a", 0, 0.0817, 0.5365], ["F", "4a", 0, 0.3014, 0.2387], ["F", "4a", 0, 0.3298, 0.7646], ["F", "4a", 0, 0.4765, 0.342]], "relaxed_in": "r²SCAN+D4", "starting_structure": "a measured one from the Crystallography Open Database", "before_relaxation": {"space_group": "Cmc2_1", "cell": {"a": 4.159, "b": 14.492, "c": 5.808}, "sites": [["Ba", "4a", 0, 0.1458, 0], ["Ni", "4a", 0, 0.4122, 0.0363], ["F", "4a", 0, 0.0798, 0.5411], ["F", "4a", 0, 0.302, 0.2384], ["F", "4a", 0, 0.3329, 0.7665], ["F", "4a", 0, 0.4757, 0.3497]]}}, "measured": ["Measured at an unlisted temperature: a = 4.159 Å, b = 14.492 Å and c = 5.808 Å (Kim et al., Journal of the American Chemical Society, 2010; COD 4103705). The relaxed volume is 1.6% smaller. In the measured cell, the relaxed fractional coordinates put every atom within 0.05 Å of its measured place."], "notes_on_the_results": {"notes": ["Relaxed BaNiF₄: space group Cmc2_1, 12 atoms in the primitive cell, 14.35 Å³ per atom, 5.24 g/cm³", "Neighbours: Ba has 11 F at 2.61 to 3.25 Å [2 more F at 3.74 Å]. Ni has 6 F at 1.94 to 2.08 Å [NiF₆ octahedron, angles 81 to 96°]. F1 has 2 Ni at 2.08 Å (174° apart) and 3 Ba (1 at 2.82, 1 at 3.22 and 1 at 3.25 Å). F2 has 1 Ni at 1.96 Å and 3 Ba (1 at 2.65 and 2 at 2.69 Å). F3 has 1 Ni at 1.94 Å and 3 Ba (2 at 2.61 and 1 at 3.00 Å). F4 has 2 Ni at 1.97 and 2.01 Å (153° apart) and 2 Ba at 2.85 Å. The shortest Ba–Ni distance is 3.48 Å and Ni–Ni 3.86 Å.", "Formation energy: −3.259 eV per atom, from bcc Ba (space group Im-3m), ferromagnetic fcc Ni (space group Fm-3m) and F₂ molecules.", "Magnetism: antiferromagnetic, with no net moment. Spins are opposed in all of the Ni–Ni pairs at 3.86 Å and in all at 4.16 Å. The spins form alternating (112) layers, 2.3 Å apart. The pairs that F bridges at over 140° are Ni–F–Ni at 3.86 Å (153°) and 4.16 Å (174°), all opposed. The moments within atomic spheres, whose radii are about 0.4 of each atom's shortest bond and so grow with it, are Ni ±1.68, F2 ±0.04, F3 ±0.04 μB.", "This is the lowest state found from ten collinear starts. On the structure relaxed from parallel spins, rougher runs with fewer k-points give the states these energies in meV per Ni, by the share of Ni–Ni pairs that are opposed: this order (all at 3.86 Å, all at 4.17 Å and half at 5.84 Å), −47; half at 3.86 Å, all at 4.17 Å and half at 5.84 Å, −39; none at 3.86 Å, all at 4.17 Å and half at 5.84 Å, −31; all at 3.86 Å, none at 4.17 Å and none at 5.84 Å, −17.7; parallel, 0. With each relaxed and with the full k-points, this state lies 49 meV per Ni below parallel spins. The list leaves out further states, from −17.7 up.", "Band gap (r²SCAN+D4): 3.23 eV, direct. That is in the zone of the magnetic cell, which is twice as large as the crystal's primitive cell and folds its bands."]}, "run_times": {"this_calculation": ["r²SCAN+D4 single point, 13 runs: from 7 s (12 atoms, 36 k-points, light settings) to 45 s (24 atoms, 24 k-points, spin-polarised, light settings) on 4 vCPUs, summing to 4.2 min.", "r²SCAN+D4 single point, 2 runs (24 atoms, spin-polarised): 11 s (18 k-points, light settings) and 37 s (120 k-points) on 16 vCPUs (Intel Xeon).", "r²SCAN+D4 relaxation (12 atoms, 48 k-points, spin-polarised, 6 steps): 31 s on 4 vCPUs (AMD EPYC).", "r²SCAN+D4 relaxation (24 atoms, 24 k-points, spin-polarised, 5 steps): 24 s on 16 vCPUs (Intel Xeon).", "r²SCAN+D4 single point with band energies, 2 runs (24 atoms, 120 k-points, spin-polarised): 29 s (bands at 25 k-points) and 64 s (bands at 85 k-points) on 16 vCPUs.", "Together these used 63 vCPU-minutes."]}}